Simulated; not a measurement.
{"formula": "SrBi2O(BO3)2", "space_group": "P6_3/m", "property": "relaxed structure and formation energy", "method": {"name": "r²SCAN+rVV10", "program": "dft", "known_error": "On layered crystals in our tests, it missed measured formation enthalpies by 0.08 eV per atom and volumes by 1.9% on average. Its competing phases and elements may have used any of our builds. Put on one zero, their energies agreed within 0.13 meV per atom in nine of ten, but about one magnetic run in fifty ended in another state."}, "notes": ["The values with spin–orbit coupling rest on a further run, with no atom moved. All the others leave it out. In our tests on four compounds of Pb, formation energies lay 0.12 eV per atom below measured enthalpies on average without the coupling, and 0.03 below with it.", "The hull is built from a list of measured and predicted phases of these elements, in the same method. Most of those were relaxed by a learned potential and then loosely by DFT, which in a few left the potential's cell as it was.", "Without spin–orbit coupling, which lowers free atoms of Tl, Pb, Bi and Po, the cohesive energy is too high.", "A label such as B1 counts that element's sites, in the structure's order.", "Our list of phases has no other structure of this formula, so none was compared.", "The relaxed crystal is itself among the listed phases, one from the Materials Project.", "Without spin–orbit coupling, a wide gap in r²SCAN+rVV10 of an oxide of Bi is typically within about 10% of the measured edge of absorption.", "With spin–orbit coupling a gap in r²SCAN+rVV10 is usually too narrow, so it needn't be nearer the real one than the gap without."], "caution": "Some of these results are doubtful; see the notes after them.", "structure": {"cell": {"a": 9.117, "c": 12.777}, "sites": [["Sr", "6h", 0.0471, 0.3721, 0.25], ["Bi", "12i", 0.0306, 0.3438, 0.5877], ["B", "4e", 0, 0, 0.1162], ["B", "4f", "1/3", "2/3", 0.0801], ["B", "4f", "1/3", "2/3", 0.6337], ["O", "6h", 0.038, 0.6627, 0.25], ["O", "12i", 0.0295, 0.8663, 0.6153], ["O", "12i", 0.175, 0.5225, 0.0808], ["O", "12i", 0.2023, 0.699, 0.6313]], "relaxed_in": "r²SCAN+rVV10", "before_relaxation": {"source": "a calculated one from the Materials Project", "space_group": "P6_3/m", "cell": {"a": 9.222, "c": 13.25}, "sites": [["Sr", "6h", 0.0459, 0.3618, 0.25], ["Bi", "12i", 0.0312, 0.357, 0.5915], ["B", "4e", 0, 0, 0.1165], ["B", "4f", "1/3", "2/3", 0.085], ["B", "4f", "1/3", "2/3", 0.6341], ["O", "6h", 0.0379, 0.6538, 0.25], ["O", "12i", 0.0524, 0.8832, 0.6172], ["O", "12i", 0.1953, 0.5047, 0.0855], ["O", "12i", 0.1947, 0.6861, 0.6318]]}}, "values": {"formation_energy_eV_per_atom": -2.3, "energy_above_hull_meV_per_atom": 0, "cohesive_energy_eV_per_atom": 5.6, "band_gap_eV": 3.25, "gap_is_direct": false, "least_direct_gap_eV": 3.38, "density_g_per_cm3": 6.92, "volume_Å3_per_atom": 12.78, "magnetic_order": "none", "formation_energy_with_spin_orbit_eV_per_atom": -2.224, "band_gap_with_spin_orbit_eV": 2.73, "least_direct_gap_with_spin_orbit_eV": 2.73, "dimensions_of_bonding": 3, "is_polar": false, "nearest_neighbours_Å": {"B–O": 1.37, "Bi–O": 2.16, "Sr–O": 2.51}, "neighbours": {"Sr": "8 O at 2.51 to 2.69 Å [SrO₈ square antiprism]", "Bi": "8 O (3 at 2.16 to 2.29 and 5 at 2.62 to 2.99 Å) [1 more O at 3.11 Å]", "B1, B2 and B3": "3 O at 1.37 to 1.38 Å", "O1": "2 Bi at 2.16 Å (148° apart) and 2 Sr at 2.63 and 2.69 Å", "O2 and O4": "1 B at 1.37 Å, 2 Bi (1 at 2.22 to 2.29 and 1 at 2.86 to 2.97 Å) and 1 Sr at 2.53 to 2.58 Å", "O3": "1 B at 1.38 Å, 1 Sr at 2.51 Å and 3 Bi (1 at 2.62, 1 at 2.70 and 1 at 2.99 Å)"}, "shortest_distances_of_other_pairs_Å": {"Bi–B": 2.92, "Sr–Bi": 3.65, "Bi–Bi": 3.75}, "lowest_mixture_of_other_formulas": [{"formula": "SrB2O4", "space_group": "P2_1/c", "share_of_atoms": 0.583, "formation_energy_eV_per_atom": -2.976, "structure_is_by_analogy": true}, {"formula": "Bi2O3", "space_group": "P2_1/c", "share_of_atoms": 0.417, "formation_energy_eV_per_atom": -1.346, "structure_is_from": "the Materials Project"}], "energy_above_that_mixture_meV_per_atom": -3}, "notes_on_the_results": {"notes": ["DFT reaches this structure both by itself and after a learned potential has taken the relaxation's first steps. No distortion of lower symmetry was looked for, except any that an order of spins or orbitals brings, so the crystal may be unstable against one.", "Through its 8 O, Sr shares faces with 4 Bi, edges with 2 Bi, and corners with 2 Sr, 2 Bi and 6 B. Through its 8 O, Bi shares faces with 2 Sr, edges with 1 Sr, 1 Bi and 3 B, and corners with 1 Sr, 9 Bi and 1 B. Through their 3 O, B1 and B3 each share edges with 3 Bi, and corners with 3 Sr. Through its 3 O, B2 shares edges with 3 Bi, and corners with 3 Sr and 3 Bi.", "The formation energy is relative to fcc Sr (ferromagnetic in r²SCAN+rVV10, unlike the real metal; the moments lower that metal by about 8 meV per Sr atom), rhombohedral Bi, α-rhombohedral B and O₂ molecules.", "The SrB₂O₄ in the mixture lies 26 meV per atom below a measured form, which is in space group Pbcn (COD 2004652).", "No moments survive from a start with parallel spins.", "The band gap is indirect, from M to A. The least direct gap lies at M.", "Its band edges weren't searched for again with spin–orbit coupling, so its gap with that may be too wide."]}, "run_times": {"relaxation_and_ground_state": ["The learned potential PET-MAD, first guess at the structure, which DFT may not use (72 atoms): 29 s on 4 vCPUs (AMD EPYC).", "r²SCAN+rVV10 single point, 3 runs (72 atoms, 18 k-points): from 13 s to 44 s (spin-polarised) on 16 vCPUs, summing to 80 s.", "r²SCAN+rVV10 relaxation, 4 runs (72 atoms): from 19 s (48 k-points, 2 steps) to 1.7 min (18 k-points, 9 steps) on 16 vCPUs, summing to 2.9 min.", "r²SCAN+rVV10 single point with band energies, 2 runs (72 atoms, 18 k-points): 35 s (bands at 26 k-points) and 44 s (bands at 37 k-points) on 16 vCPUs (Intel Xeon).", "r²SCAN+rVV10+SOC single point with band energies (72 atoms, 18 k-points, bands at 8 k-points): 69 s on 16 vCPUs (AMD EPYC).", "Together these used 1.8 vCPU-hours."]}}